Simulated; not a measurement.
{"formula": "Li2SnSiS4", "space_group": "Cm", "property": "effective masses", "method": {"name": "r²SCAN without spin–orbit coupling or phonons, as the bare bands' conductivity masses, averaged over each edge's carriers at 300 K", "program": "The DFT code and BoltzTraP2 26.3.1", "known_error": "In our tests against HSE06 with spin–orbit coupling, r²SCAN's mean masses were 8% off for the electrons of 12 semiconductors and 13% off for the holes of nine, which were mostly too light."}, "notes": ["A carrier's mass is the harmonic mean over directions.", "The distance to the next band is the least at one k-point, among the states within 0.1 eV of the edge.", "Spin–orbit coupling on its heavy atoms can change the masses markedly.", "Coordinates of k are in the reciprocal axes of the conventional cell.", "The remaining notes are on the crystal's structure and ground state.", "The gap in r²SCAN is typically 20 to 30% too narrow, by our tests.", "With spin–orbit coupling a gap in r²SCAN is usually too narrow, so it needn't be nearer the real one than the gap without."], "structure": {"cell": {"a": 8.253, "b": 9.085, "c": 5.903, "beta": 130.58}, "sites": [["Li", "4b", 0, 0.2468, 0], ["Sn", "2a", 0.0512, 0, 0.5317], ["Si", "2a", 0.4823, 0, 0.4746], ["S", "2a", 0.1551, 0, 0.0672], ["S", "2a", 0.4684, 0, 0.8252], ["S", "4b", 0.1441, 0.3087, 0.5107]], "relaxed_in": "r²SCAN", "starting_structure": "a calculated one from the Open Quantum Materials Database"}, "values": {"electron_mass_mₑ": 0.69, "electron_masses_by_direction_mₑ": {"at 9° from c": 0.33, "along b": 1.1, "at 9° from the normal to the bc plane": 2.3}, "electron_density_of_states_mass_mₑ": 2.7, "effective_density_of_conduction_states_at_300_K_per_cm3": 1.1e+20, "conduction_bottom_at": "near k = (0.81, 0, −0.56)", "distance_to_the_next_conduction_band_eV": 0.37, "hole_mass_mₑ": 0.56, "hole_masses_by_direction_mₑ": {"along b": 0.27, "at 5° from the normal to the bc plane": 0.69, "at 5° from c": 5.9}, "hole_density_of_states_mass_mₑ": 2.5, "effective_density_of_valence_states_at_300_K_per_cm3": 9.8e+19, "valence_top_at": "zone-boundary point k = (0.5, 0.5, 0)", "distance_to_the_next_valence_band_eV": 0.73}, "ground_state": {"method": "r²SCAN", "program": "dft", "energy_above_hull_meV_per_atom": 13, "magnetic_order": "none"}, "run_times": {"this_property": ["r²SCAN single point with band energies, 2 runs (8 atoms, 60 k-points): 8 s (bands at 1 k-point) and 26 s (bands at 91 k-points) on 4 vCPUs (Intel Xeon).", "r²SCAN single point with band energies, 4 runs (8 atoms, 60 k-points): from 4 s (bands at 261 k-points) to 15 s (bands at 320 k-points) on 16 vCPUs, summing to 34 s.", "BoltzTraP2, band interpolation and Boltzmann transport (8 atoms, 3 bands, 596 irreducible k-points): 7 s on 4 vCPUs (AMD EPYC).", "Together these used 12 vCPU-minutes."]}}